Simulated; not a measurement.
{"formula": "Cs2SiTe4", "space_group": "C2/m", "property": "orbital make-up of the electronic states", "method": {"name": "r²SCAN+rVV10, with Löwdin's projections of the states", "program": "our DFT code", "known_error": "In our tests on 61 crystals, our DFT code and VASP agreed within 0.05 eV on a centre and 1 point on a share nine times in ten, but another choice of orbitals often changes a share by 10 to 60% of itself, and typically moves a centre by 0.1 eV, or by 0.3 for an early metal's d and 0.7 for a metal's p."}, "notes": ["Our DFT code projects the states on free atoms' orbitals, made orthogonal by Löwdin's method, and our own script averages over energy, so counts and shares are approximate.", "A shell's centre is the mean energy of the middle 80% of its filled states, over all its element's atoms, and its marks are the means around their 10% and 90% points. Its count includes its share of the bonds, so a formally empty shell has one too.", "Energies are from the valence-band top, and states are counted down to −17 eV. A shell may have gaps between its marks, so its centre is a mean and needn't be a level. Weight in a distant band can pull a mark far out, and the centre too.", "The shares of the highest filled and the lowest empty state are means over any states that are degenerate with them. Those within 0.3 eV can differ, since a flatter band nearby can outweigh that state.", "The rest of the states lies in shells that aren't named, such as most elements' outer s, or in no orbital, as between the atoms. Most metals' empty p shells aren't projected on, so their neighbours' counts and shares take in part of that weight.", "The empty d shell of Cs isn't projected on, so the other atoms' shares take in part of that weight.", "These states are calculated without spin–orbit coupling, which would split Cs 5p and Te 5p.", "The remaining notes are on the crystal's structure and ground state.", "The gap in r²SCAN+rVV10 is typically 20 to 30% too narrow, by our tests."], "structure": {"cell": {"a": 16.35, "b": 8.122, "c": 10.694, "beta": 122.04}, "sites": [["Cs", "4i", 0.0942, 0, 0.3579], ["Cs", "4i", 0.3446, 0, 0.2178], ["Si", "4i", 0.341, 0, 0.7959], ["Te", "4i", 0.1803, 0, 0.7671], ["Te", "4i", 0.373, 0, 0.5971], ["Te", "8j", 0.0954, 0.2483, 0.0383]], "relaxed_in": "r²SCAN+rVV10", "starting_structure": "a calculated one from the Open Quantum Materials Database"}, "values": {"filled_shells": {"Cs 5p": {"electrons_per_atom": 6.0, "centre_eV": -8.29, "lower_mark_eV": -8.4, "upper_mark_eV": -8.2}, "Si 3p": {"electrons_per_atom": 2.5, "centre_eV": null, "lower_mark_eV": null, "upper_mark_eV": -2.1}, "Te 5s": {"electrons_per_atom": 1.8, "centre_eV": -10.36, "lower_mark_eV": -12.4, "upper_mark_eV": -6.0}, "Te 5p": {"electrons_per_atom": 4.5, "centre_eV": -1.72, "lower_mark_eV": -4.8, "upper_mark_eV": -0.4}}, "shares_within_0.3_eV_of_the_valence_band_top_percent": {"Te 5p": 95, "Si 3p": 2, "the rest": 3}, "shares_within_0.3_eV_of_the_conduction_band_bottom_percent": {"Te 5p": 73, "Te 5s": 3, "Si 3p": 3, "the rest": 21}, "shares_of_the_highest_filled_state_percent": {"Te 5p": 95, "Si 3p": 2, "the rest": 3}, "shares_of_the_lowest_empty_state_percent": {"Te 5p": 67, "Te 5s": 3, "Si 3p": 2, "the rest": 28}}, "ground_state": {"method": "r²SCAN+rVV10", "program": "our DFT code", "energy_above_hull_meV_per_atom": 0, "magnetic_order": "none"}, "notes_on_the_results": {"notes": ["Part of Si 3p lies far down, among the s bands, which pull its lower mark down to −10.6 eV, and can pull its centre too, which comes out at −4.76 eV, so neither is given as a value.", "The highest energy at which Cs 5p holds most of the states is −8.16 eV, and the next band begins 1.30 eV above that."]}, "run_times": {"this_property": ["Our DFT code, r²SCAN+rVV10 single point with density of states (14 atoms, 4×4×4 k-mesh, 9×9×9 k-mesh for the density of states): 2.6 min on 16 vCPUs (Intel Xeon)."]}}